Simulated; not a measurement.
{"formula": "C14H16N2O3S", "space_group": "Pc", "property": "effective masses", "method": {"name": "r²SCAN+rVV10 without spin–orbit coupling or phonons, as the bare bands' conductivity masses, averaged over each edge's carriers at 300 K", "program": "The DFT code and BoltzTraP2 26.3.1"}, "notes": ["A carrier's mass is the harmonic mean over directions.", "The distance to the next band is the least at one k-point, among the states within 0.1 eV of the edge.", "A density-of-states mass gives the effective density of states at 300 K, and can lie under the conductivity mass where a band isn't parabolic.", "Coordinates of k are in the reciprocal axes of the conventional cell.", "The remaining notes are on the crystal's structure and ground state.", "In a crystal of molecules, the gap in r²SCAN+rVV10 was typically 35 to 45% narrower than by G₀W₀ in our tests."], "structure": {"cell": {"a": 9.91, "b": 8.811, "c": 8.192, "beta": 109.18}, "sites": [["C", "2a", 0, 0.0175, 0], ["C", "2a", 0.0295, 0.478, 0.3347], ["C", "2a", 0.0998, 0.3314, 0.3054], ["C", "2a", 0.1116, 0.3831, 0.8139], ["C", "2a", 0.1291, 0.0278, 0.6089], ["C", "2a", 0.1608, 0.1623, 0.7151], ["C", "2a", 0.2895, 0.1849, 0.8441], ["C", "2a", 0.4875, 0.2546, 0.478], ["C", "2a", 0.5234, 0.3473, 0.6417], ["C", "2a", 0.6076, 0.0909, 0.3414], ["C", "2a", 0.6287, 0.4762, 0.6501], ["C", "2a", 0.7425, 0.0177, 0.3549], ["C", "2a", 0.7813, 0.4412, 0.7609], ["C", "2a", 0.8667, 0.0571, 0.4767], ["H", "2a", 0.0276, 0.4776, 0.4675], ["H", "2a", 0.0381, 0.2344, 0.3234], ["H", "2a", 0.1059, 0.3269, 0.1749], ["H", "2a", 0.2076, 0.322, 0.3975], ["H", "2a", 0.2216, 0.0433, 0.1217], ["H", "2a", 0.3818, 0.1114, 0.8813], ["H", "2a", 0.4145, 0.1618, 0.4789], ["H", "2a", 0.4232, 0.3924, 0.65], ["H", "2a", 0.4386, 0.324, 0.3625], ["H", "2a", 0.5673, 0.2732, 0.7537], ["H", "2a", 0.6001, 0.4237, 0.2115], ["H", "2a", 0.6257, 0.5139, 0.5217], ["H", "2a", 0.7363, 0.0719, 0.7622], ["H", "2a", 0.8563, 0.421, 0.1086], ["H", "2a", 0.8667, 0.1507, 0.5622], ["H", "2a", 0.9953, 0.1214, 0.9269], ["O", "2a", 0.4937, 0.0637, 0.229], ["O", "2a", 0.6189, 0.1917, 0.4697], ["O", "2a", 0.8089, 0.3551, 0.887], ["N", "2a", 0.0628, 0.2776, 0.7001], ["N", "2a", 0.8827, 0.4809, 0.2216], ["S", "2a", 0.2863, 0.3502, 0.9505]], "relaxed_in": "r²SCAN+rVV10", "starting_structure": "a measured one from the Crystallography Open Database"}, "values": {"electron_mass_mₑ": 7.7, "electron_masses_by_direction_mₑ": {"at 18° from the normal to the bc plane": 3.1, "at 18° from c": 22, "along b": 40}, "electron_density_of_states_mass_mₑ": 8.0, "effective_density_of_conduction_states_at_300_K_per_cm3": 5.6e+20, "conduction_bottom_at": "zone-boundary point k = (0.5, 0.5, 0)", "distance_to_the_next_conduction_band_eV": 0.0, "hole_mass_mₑ": 9.5, "hole_masses_by_direction_mₑ": {"along b": 4.5, "at 12° from the normal to the ab plane": 16, "at 12° from a": 29}, "hole_density_of_states_mass_mₑ": 8.4, "effective_density_of_valence_states_at_300_K_per_cm3": 6.1e+20, "valence_top_at": "zone-boundary point k = (0.5, 0, 0)", "distance_to_the_next_valence_band_eV": 0.0}, "ground_state": {"method": "r²SCAN+rVV10", "program": "dft", "energy_above_hull_meV_per_atom": 202, "magnetic_order": "none"}, "notes_on_the_results": {"notes": ["The remaining notes are on the crystal's structure and ground state.", "Its volume ends 6% smaller than in the measured structure from which it began. The calculation leaves out thermal and zero-point expansion."], "on_the_method": {"known_error": "We have no test on crystals of molecules or on bands as narrow as its electrons' and holes', whose masses depend strongly on the functional, and whose real carriers often hop as small polarons."}}, "run_times": {"this_property": ["r²SCAN+rVV10 single point with band energies, 5 runs (72 atoms, 16 k-points): from 6 s (bands at 2 k-points) to 3.2 min (bands at 320 k-points) on 16 vCPUs, summing to 6.1 min.", "BoltzTraP2, band interpolation and Boltzmann transport (72 atoms, 4 bands, 189 irreducible k-points): 2 s on 4 vCPUs (AMD EPYC).", "Together these used 97 vCPU-minutes."]}}